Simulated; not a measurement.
{"material": "amorphous SiO₂/largely crystalline HfO₂ with an oxide layer of 50% Al and 50% Dy, at 3.6×10¹⁴ cations/cm²", "family": "thinner and thicker dipole layers between amorphous silica and largely crystalline hafnia", "design": {"dopant": "Al", "codopant": "Dy", "share": 50, "cations": 4}, "added_cations_1e14_per_cm2": {"Al": 1.81, "Dy": 1.81}, "method": "Learned potentials made this structure. NEP89 quenched the two films, and PET-MAD relaxed them, and then, with every mass set to 25 u, melted the middle of the stack at 5000 K, held it at 3200 K for 4.5 ps, cooled it to 1400 K in 9 ps and then to 100 K, and relaxed it. r²SCAN in our DFT code at 500 eV (PAW, Γ point, dipole correction) then relaxed it for up to 12 steps, towards 0.12 eV/Å. Atoms tagged 0 stayed where the potentials put them, and those tagged 2 moved as one body. The undoped stacks' and crystalline oxides' values were calculated beforehand in our DFT code, with the same PAW files. A threshold shift is the vacuum step of a blank, which is the same stack with a layer of HfO₂, less this stack's. The learned potential is poor for open 4f shells, so it melted Y in place of Dy, and only the DFT relaxation tells the two apart. There Dy is trivalent, with its 4f electrons held in the core, so their levels are left out of the gap. The blank's layer has as many cations as this one. What HSE06 adds to the blank is taken from a blank with eight. No cell was tested for whether bonds still join the silica to the hafnia.", "check_against_measurements": "At this dose the method failed its check. With La, Al and Y, mean shifts from the blank were 0.165 V off, where predicting no shift gives 0.166, though the three came out in the measured order. From the stack with no layer, which wasn't the check's zero, they were 0.05 V off. The measured values were interpolated or scaled from other doses, and the other elements and quantities are unchecked at this one. Measured with Al alone, in other stacks: +40 mV for each 10¹⁴/cm² (Suarez-Segovia et al., IEEE Electron Device Letters), and +0.12 V for 0.56 nm of its oxide (Zheng et al., IEEE Transactions on Electron Devices, 2022). Measured with Dy alone, in other stacks: about −0.25 V from a 1 nm cap, of which an unknown share reached the interface (Van Elshocht et al., Journal of Vacuum Science and Technology B 27, 209, 2009).", "limits": "There is no silicon channel, gate metal or fixed charge, and the layer was put at the interface by hand. The potentials have no explicit long-range electrostatics. PET-MAD's energies favour large dipoles more than r²SCAN's do, so it probably exaggerates differences between layers. The slab's free faces can set its gap. The melt's height is fixed by an assumed volume for each oxide, which the added thickness mostly repeats.", "note": "This is one small glass. Its step scatters from glass to glass by 0.6 to 1.2 V, depending on the layer, so only the mean of many is a prediction. A state's shares are as our DFT code divides it among the atoms, and another division would give other shares.", "caution": "Some of these results are doubtful; see the notes after them.", "zero_of_the_shifts": "The blank only adds HfO₂ to HfO₂, which should shift nothing, yet its vacuum step lies 0.21 ± 0.05 V from that of the stack with no layer, for an unknown cause. So the zero of these shifts is unsure by about that much, and those from the blank were mostly more negative than the measured ones. This layer's mean shift is negative from the blank and positive from the stack with no layer, so the calculation doesn't show which way it moves a threshold.", "threshold_shift_of_all_cells_V": {"mean": -0.112, "standard_error": 0.088, "cells": 124, "mean_from_the_stack_with_no_layer": 0.103}, "r2SCAN": {"vacuum_step_hafnia_less_silica_eV": 0.988, "slab_gap_eV": 2.586, "highest_filled_state_shares": {"O": 0.96, "Si": 0.0, "Hf": 0.04, "Dy": 0.0, "Al": 0.0}, "lowest_empty_state_shares": {"O": 0.54, "Si": 0.46, "Hf": 0.0, "Dy": 0.0, "Al": 0.0}, "threshold_shift_V": -2.626, "largest_force_left_eV_per_angstrom": 0.043, "dopants": {"Al": {"effective_coordination_number": 3.96, "oxygen_bond_angstrom": 1.751, "share_of_its_oxygens_on_Si": 0.5, "share_of_its_oxygens_on_Hf": 0.38}, "Dy": {"effective_coordination_number": 5.29, "oxygen_bond_angstrom": 2.283, "share_of_its_oxygens_on_Si": 0.3, "share_of_its_oxygens_on_Hf": 0.8}}, "Si_O_Si_bridges": 41, "oxygens_on_one_Si": 13, "O_O_bonds": 0}, "HSE06_on_that_structure": {"vacuum_step_hafnia_less_silica_eV": 0.923, "slab_gap_eV": 3.608}, "structure_from_the_learned_potentials": {"cell_angstrom": [10.5, 10.5, 28.0], "elements": "O O Si O Si O Si O O O O Si O Si O O Si O O O O O O Si O O O O Si O O O Si Si Si O O Si O O Si O Si O O Si Si O O Si O Si Si O Si Si O O O O O O O O O O O Si O O Si Si O O Hf Hf O O O Hf Hf O O O O Hf Hf O Hf O Hf Hf O O O O O O O Hf Hf O O O O O O O O O Hf Hf O O O Hf Hf O O Hf O Hf O O O O Hf O Hf Hf O Hf Hf O O O O O Hf O Hf O O O O Dy O Al Dy O O Al O O", "tags": "0000110011101101010100000011000010000101101100111010111101000110010010101112212211121221222121112122111121111221121212222122211122211222121212211111111111", "positions_angstrom": [[2.664, 7.051, 7.591], [5.564, 3.476, 8.063], [6.219, 0.589, 7.093], [2.446, 10.055, 9.003], [2.394, 5.887, 13.378], [6.187, 1.206, 15.571], [6.163, 3.412, 6.562], [1.375, 8.033, 5.559], [8.546, 9.339, 11.675], [8.064, 6.678, 12.724], [6.293, 4.601, 14.658], [8.824, 4.387, 7.38], [2.564, 7.079, 12.279], [6.343, 4.436, 10.62], [7.292, 1.156, 8.205], [1.417, 5.674, 10.337], [5.41, 6.345, 6.069], [3.694, 7.097, 9.951], [6.736, 7.254, 5.76], [10.476, 10.328, 10.041], [0.376, 8.959, 7.81], [8.032, 5.595, 8.06], [9.531, 3.603, 8.621], [0.558, 3.048, 8.643], [3.46, 4.846, 8.641], [6.916, 9.828, 6.358], [6.95, 4.284, 12.061], [7.311, 3.439, 9.72], [0.179, 8.973, 6.212], [4.008, 6.889, 5.375], [3.392, 2.081, 8.663], [5.607, 4.732, 5.745], [0.835, 4.455, 11.244], [7.649, 8.38, 6.55], [3.836, 6.4, 8.518], [9.908, 4.815, 6.24], [5.872, 1.86, 6.096], [9.472, 0.113, 11.261], [5.21, 6.528, 7.667], [1.274, 8.18, 10.23], [10.056, 1.088, 14.096], [7.77, 8.082, 8.161], [8.965, 7.737, 11.85], [8.86, 7.156, 10.3], [9.162, 8.438, 5.913], [3.307, 0.58, 8.04], [7.761, 6.749, 9.172], [0.528, 2.228, 14.65], [9.781, 4.535, 11.565], [0.934, 4.253, 6.134], [2.408, 4.357, 15.915], [4.21, 3.451, 8.927], [7.848, 2.031, 9.405], [4.032, 10.263, 14.815], [0.999, 9.381, 9.236], [4.54, 1.17, 15.344], [0.987, 2.714, 5.513], [4.868, 3.732, 10.422], [1.383, 4.032, 7.664], [1.86, 5.415, 5.501], [4.829, 0.07, 7.789], [1.032, 3.148, 10.191], [8.486, 1.255, 10.586], [2.594, 0.757, 6.586], [7.766, 3.491, 6.581], [10.338, 10.142, 14.783], [0.278, 0.039, 5.705], [2.464, 6.873, 5.971], [10.331, 7.811, 12.695], [0.528, 1.597, 7.894], [2.242, 7.012, 10.718], [1.073, 1.298, 6.364], [0.345, 5.293, 17.011], [1.526, 6.577, 14.6], [5.759, 5.004, 18.264], [2.448, 8.684, 22.205], [0.978, 8.687, 20.811], [7.819, 0.585, 17.566], [8.948, 8.695, 20.604], [2.45, 1.682, 22.204], [0.842, 8.67, 18.466], [6.071, 3.41, 16.728], [5.237, 6.933, 18.965], [1.302, 10.435, 22.625], [8.473, 1.391, 14.437], [2.449, 5.18, 22.202], [10.366, 3.433, 21.089], [7.514, 2.864, 18.778], [7.703, 5.186, 22.189], [3.747, 6.933, 22.574], [5.112, 6.935, 21.099], [9.193, 1.768, 18.496], [3.746, 10.433, 22.58], [2.428, 7.31, 18.488], [1.447, 2.11, 17.672], [3.847, 5.546, 13.94], [8.949, 1.685, 20.607], [4.896, 3.239, 18.984], [0.981, 5.183, 20.806], [5.11, 10.434, 21.101], [9.362, 5.271, 18.379], [6.542, 5.966, 10.005], [4.933, 0.156, 18.988], [4.106, 2.429, 14.471], [3.695, 8.688, 20.619], [3.597, 7.897, 16.318], [8.818, 7.961, 15.426], [10.176, 3.518, 19.024], [8.75, 4.497, 14.317], [6.224, 8.686, 20.805], [5.113, 3.434, 21.098], [7.645, 3.117, 15.309], [7.581, 5.613, 17.497], [6.226, 1.683, 20.812], [4.356, 5.453, 16.959], [10.368, 6.935, 21.087], [3.022, 1.327, 18.603], [8.999, 6.938, 22.557], [6.556, 10.432, 22.623], [7.701, 8.686, 22.19], [8.952, 5.186, 20.604], [2.273, 6.362, 16.67], [1.302, 3.435, 22.625], [8.998, 10.437, 22.567], [3.698, 1.681, 20.618], [2.506, 9.942, 18.392], [4.429, 4.207, 15.284], [0.865, 8.088, 16.583], [7.704, 1.683, 22.194], [10.364, 10.437, 21.092], [3.746, 3.43, 22.574], [4.235, 8.582, 18.301], [6.108, 1.704, 17.95], [6.226, 5.186, 20.804], [6.557, 3.438, 22.62], [1.305, 6.932, 22.62], [10.164, 7.026, 18.974], [8.997, 3.436, 22.56], [0.095, 8.183, 14.699], [3.698, 5.18, 20.618], [0.753, 3.331, 16.298], [0.98, 1.686, 20.809], [6.558, 6.936, 22.618], [10.307, 10.443, 18.926], [10.202, 0.849, 12.476], [7.554, 9.89, 15.71], [1.696, 4.583, 12.634], [8.481, 4.893, 12.632], [7.289, 6.502, 14.896], [5.665, 9.22, 16.948], [6.203, 8.321, 14.592], [4.772, 8.819, 15.44], [9.175, 3.002, 16.676], [4.095, 1.515, 16.924]]}, "structure_after_r2SCAN": {"cell_angstrom": [10.5, 10.5, 28.0], "elements": "O O Si O Si O Si O O O O Si O Si O O Si O O O O O O Si O O O O Si O O O Si Si Si O O Si O O Si O Si O O Si Si O O Si O Si Si O Si Si O O O O O O O O O O O Si O O Si Si O O Hf Hf O O O Hf Hf O O O O Hf Hf O Hf O Hf Hf O O O O O O O Hf Hf O O O O O O O O O Hf Hf O O O Hf Hf O O Hf O Hf O O O O Hf O Hf Hf O Hf Hf O O O O O Hf O Hf O O O O Dy O Al Dy O O Al O O", "tags": "0000110011101101010100000011000010000101101100111010111101000110010010101112212211121221222121112122111121111221121212222122211122211222121212211111111111", "positions_angstrom": [[2.664, 7.051, 7.591], [5.564, 3.476, 8.063], [6.219, 0.589, 7.093], [2.446, 10.055, 9.003], [2.361, 5.75, 13.386], [6.092, 0.939, 15.524], [6.163, 3.412, 6.562], [1.375, 8.033, 5.559], [8.489, 9.194, 11.687], [8.042, 6.545, 12.76], [6.188, 4.346, 14.64], [8.824, 4.387, 7.38], [2.558, 6.956, 12.297], [6.331, 4.415, 10.627], [7.292, 1.156, 8.205], [1.337, 5.653, 10.339], [5.41, 6.345, 6.069], [3.66, 7.063, 9.96], [6.736, 7.254, 5.76], [10.403, 10.266, 10.023], [0.376, 8.959, 7.81], [8.032, 5.595, 8.06], [9.531, 3.603, 8.621], [0.558, 3.048, 8.643], [3.46, 4.846, 8.641], [6.916, 9.828, 6.358], [6.914, 4.219, 12.065], [7.309, 3.392, 9.738], [0.179, 8.973, 6.212], [4.008, 6.889, 5.375], [3.392, 2.081, 8.663], [5.607, 4.732, 5.745], [0.786, 4.404, 11.239], [7.649, 8.38, 6.55], [3.836, 6.4, 8.518], [9.908, 4.815, 6.24], [5.872, 1.86, 6.096], [9.398, -0.028, 11.27], [5.21, 6.528, 7.667], [1.294, 8.172, 10.245], [9.949, 0.9, 14.095], [7.77, 8.082, 8.161], [8.934, 7.598, 11.888], [8.852, 7.073, 10.308], [9.162, 8.438, 5.913], [3.307, 0.58, 8.04], [7.751, 6.732, 9.178], [0.421, 2.04, 14.634], [9.733, 4.443, 11.575], [0.934, 4.253, 6.134], [2.292, 4.107, 15.854], [4.21, 3.451, 8.927], [7.781, 1.954, 9.48], [3.956, 9.98, 14.781], [0.996, 9.367, 9.251], [4.444, 0.896, 15.316], [0.987, 2.714, 5.513], [4.858, 3.713, 10.416], [1.383, 4.032, 7.664], [1.86, 5.415, 5.501], [4.829, 0.07, 7.789], [1.029, 3.116, 10.182], [8.358, 1.106, 10.638], [2.594, 0.757, 6.586], [7.766, 3.491, 6.581], [10.213, 9.956, 14.792], [0.278, 0.039, 5.705], [2.464, 6.873, 5.971], [10.321, 7.68, 12.685], [0.528, 1.597, 7.894], [2.209, 6.961, 10.742], [1.073, 1.298, 6.364], [0.241, 5.029, 17.012], [1.451, 6.395, 14.586], [5.641, 4.708, 18.258], [2.298, 8.376, 22.186], [0.828, 8.379, 20.793], [7.702, 0.32, 17.547], [8.798, 8.387, 20.586], [2.3, 1.374, 22.186], [0.729, 8.386, 18.488], [5.947, 3.127, 16.707], [5.123, 6.636, 18.938], [1.152, 10.127, 22.607], [8.364, 1.191, 14.392], [2.299, 4.872, 22.184], [10.216, 3.125, 21.071], [7.382, 2.601, 18.76], [7.553, 4.877, 22.17], [3.597, 6.624, 22.556], [4.962, 6.626, 21.081], [9.068, 1.485, 18.492], [3.596, 10.125, 22.561], [2.322, 7.02, 18.474], [1.34, 1.824, 17.642], [3.79, 5.355, 13.959], [8.799, 1.376, 20.588], [4.757, 2.935, 18.954], [0.831, 4.874, 20.788], [4.96, 10.126, 21.083], [9.238, 4.983, 18.365], [6.519, 5.937, 9.985], [4.807, -0.128, 18.97], [4.012, 2.16, 14.445], [3.544, 8.38, 20.6], [3.524, 7.615, 16.315], [8.756, 7.727, 15.416], [10.055, 3.23, 18.996], [8.656, 4.313, 14.352], [6.074, 8.377, 20.787], [4.963, 3.125, 21.08], [7.535, 2.876, 15.317], [7.46, 5.343, 17.422], [6.076, 1.374, 20.794], [4.241, 5.152, 16.955], [10.218, 6.626, 21.069], [2.908, 1.038, 18.581], [8.849, 6.629, 22.539], [6.406, 10.124, 22.605], [7.551, 8.377, 22.172], [8.802, 4.878, 20.586], [2.175, 6.101, 16.661], [1.152, 3.126, 22.607], [8.848, 10.129, 22.549], [3.548, 1.373, 20.6], [2.392, 9.654, 18.375], [4.323, 3.94, 15.269], [0.776, 7.846, 16.587], [7.554, 1.375, 22.176], [10.214, 10.129, 21.073], [3.596, 3.122, 22.556], [4.125, 8.3, 18.296], [5.983, 1.411, 17.948], [6.076, 4.877, 20.786], [6.407, 3.13, 22.602], [1.155, 6.623, 22.602], [10.044, 6.722, 18.951], [8.847, 3.128, 22.542], [0.027, 8.004, 14.728], [3.548, 4.872, 20.6], [0.653, 3.088, 16.314], [0.83, 1.377, 20.791], [6.408, 6.628, 22.6], [10.187, 10.154, 18.899], [10.146, 0.688, 12.476], [7.454, 9.638, 15.704], [1.668, 4.475, 12.6], [8.448, 4.77, 12.682], [7.209, 6.235, 15.018], [5.57, 8.977, 16.939], [6.137, 8.051, 14.612], [4.693, 8.545, 15.438], [9.065, 2.741, 16.665], [3.989, 1.227, 16.892]]}, "notes_on_the_results": {"known_limit": "Where our DFT code holds a lanthanide's 4f shell in the core, it uses pslibrary's PAW files with an added f projector. That projector was set by agreement with VASP, so a repeat in VASP isn't wholly independent. "}, "run_times": ["melt and quench of 2 cells with the learned potential PET-MAD, 64 runs (154 atoms): 1,965 to 4,939 s each on 4 vCPUs (AMD EPYC, Intel Xeon).", "r²SCAN relaxation in our DFT code, 126 runs (154 atoms): 100 to 594 s each on 16 vCPUs (AMD EPYC, Intel Xeon).", "HSE06 single point in our DFT code, 4 runs (154 atoms): 413 to 609 s each on 16 vCPUs (AMD EPYC)."]}